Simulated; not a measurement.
{"formula": "Na3AlF6", "space_group": "Immm", "property": "surface energy and band edges", "of": {"face": "(1 0 1)", "termination": "half a plane of Na, with Na at 0.98 Å and 3 F at 1.19 Å beneath it as cut"}, "method": {"name": "r²SCAN on a slab", "program": "dft"}, "notes": ["The cut leaves half of one plane on each side, and a face that ends in a whole plane can have very different values.", "The cut breaks 32.8 Na–F (2.15 to 2.72 Å) bonds per nm², for the two new faces together.", "The slab is bare and stoichiometric. A learned potential (PET-OMat) chose its cut and starting positions, from which r²SCAN relaxed it, with its middle held.", "The remaining notes are on the crystal's structure and ground state.", "A real form can lie above another if it is made at high pressure or temperature. DFT can also misrank two forms, as r²SCAN puts rutile above anatase, and hcp Co above bcc.", "The gap of a halide in r²SCAN is typically 25 to 35% too narrow, by our tests."], "caution": "Some of these results are doubtful; see the notes after them.", "values": {"surface_energy_J_per_m2": null, "ionisation_energy_eV": null, "electron_affinity_eV": null}, "structure": {"cell": {"a": 5.445, "b": 5.711, "c": 7.905}, "sites": [["Na", "2a", 0, 0, 0], ["Na", "4j", 0.5, 0, 0.281], ["Al", "2c", 0.5, 0.5, 0], ["F", "4i", 0, 0, 0.2726], ["F", "8n", 0.2633, 0.281, 0]], "relaxed_in": "r²SCAN", "starting_structure": "a calculated one from the Materials Project", "slab": {"atoms": 60, "thickness_A": 13.5, "surface_cell": {"a": 5.58, "b": 9.82, "gamma": 91.5}}}, "ground_state": {"method": "r²SCAN", "program": "dft", "energy_above_hull_meV_per_atom": 68, "magnetic_order": "none"}, "notes_on_the_results": {"notes": ["More than 3.5 Å below the face, neighbouring atoms move 0.7 Å against each other as the slab relaxes, so it may no longer be a piece of this crystal. So its figures are unreliable, and none is given as a value.", "The remaining notes are on the crystal's structure and ground state.", "The crystal lies 68 meV per atom above another structure of this formula, a measured one (COD 9012281) in space group P2_1/c."], "on_the_method": {"known_error": "None applies, since it gives no value."}}, "run_times": {"this_property": ["The learned potential PET-OMat, first guess at the structure, which DFT may not use (10 atoms): 9 s on 4 vCPUs (Intel Xeon).", "The learned potential PET-OMat, screening and relaxations of candidate slabs, 3 runs (at most 128 atoms): from 1.8 min (1 face) to 8.1 min (12 faces) on 16 vCPUs, summing to 12 min.", "r²SCAN relaxation in a fixed cell, 5 runs (cell with vacuum): from 14 s (30 atoms, 9 k-points, 5 steps) to 62 s (100 atoms, 6 k-points, 8 steps) on 16 vCPUs (Intel Xeon), summing to 3.1 min.", "r²SCAN single point, 4 runs (cell with vacuum): from 25 s to 35 s (both of those: 60 atoms, 12 k-points) on 16 vCPUs, summing to 1.9 min.", "r²SCAN single point, 5 runs: from 16 s (30 atoms, 9 k-points, cell with vacuum) to 51 s (30 atoms, 16 k-points, cell with vacuum) on 4 vCPUs (Intel Xeon), summing to 2.6 min.", "r²SCAN single point with band energies, 2 runs (cell with vacuum): 40 s (50 atoms, 16 k-points, bands at 28 k-points) and 79 s (100 atoms, 12 k-points, bands at 22 k-points) on 16 vCPUs (Intel Xeon).", "r²SCAN single point with band energies, 2 runs (10 atoms, bands at 1 k-point): 8 s (48 k-points) and 9 s (4×4×4 k-mesh) on 4 vCPUs (Intel Xeon).", "HSE06 single point with band energies (10 atoms, 48 k-points, bands at 3 k-points): 12 s on 16 vCPUs (Intel Xeon).", "HSE06 single point (30 atoms, 9 k-points, cell with vacuum): 26 s on 16 vCPUs (Intel Xeon).", "Together these used 5.5 vCPU-hours.", "These runs were for 3 cuts of its faces together."]}}